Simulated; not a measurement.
{"formula": "LiI", "space_group": "Fm-3m", "property": "the elastic constants, and the bulk, shear and Young's moduli", "method": {"name": "small strains, starting from the crystal as relaxed in AM05", "program": "VASP 6.6.1", "run_in": "AM05", "as_run": ["VASP strained the relaxed crystal, in AM05."], "in_general": "The cell is strained slightly along each independent direction, its atoms are relaxed, and the elastic constants are read from the stresses, in the ground state's own method and magnetic order. The moduli are Hill's means for a dense polycrystal at 0 K. They say how a perfect crystal gives at first, and nothing of when it yields or breaks. Our DFT code, VASP or ABINIT gives the forces and stresses, and our own scripts fit the constants to them. Outside our DFT code they also relax the atoms, and they correct VASP's stress for its cutoff."}, "notes": ["VASP strained the relaxed crystal, in AM05."], "values": {"bulk_modulus_in_GPa": 19, "shear_modulus_in_GPa": 13, "Young's_modulus_in_GPa": 32}, "structure": {"cell": {"a": 5.977}, "sites": [["Li", "4a", 0, 0, 0], ["I", "4b", 0.5, 0.5, 0.5]], "relaxed_in": "AM05", "starting_structure": "a measured one from the Crystallography Open Database"}, "notes_on_the_results": {"notes": ["Elastic constants in GPa (atoms relaxed under strains of about 1%): C₁₁ = 34.7, C₁₂ = 11.4, C₄₄ = 14.2.", "A polycrystal, by Hill's mean: bulk modulus 19.1 GPa, shear modulus 13.1 GPa, Young's modulus 32.0 GPa, Poisson's ratio 0.22."]}, "run_times": {"this_calculation": ["The learned potential PET-OMat, finite-difference Hessian to precondition DFT's relaxation, 2 runs (2 atoms): 1 s each on 4 vCPUs (AMD EPYC).", "VASP, AM05 relaxation in a fixed cell for the elastic constants, 2 runs (2 atoms, 7×7×7 k-mesh, 1 step): 9 to 14 s each on 16 vCPUs (AMD EPYC).", "Together these used 6.3 vCPU-minutes."]}}